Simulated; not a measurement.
{"formula": "Ni3Fe(PO4)4", "space_group": "Pm", "property": "relaxed structure and formation energy", "method": {"name": "r²SCAN+U (U = 2.4 eV on Ni and 2.5 eV on Fe)", "program": "dft", "known_error": "On oxides and halides with a U in our tests, it missed measured formation enthalpies by 0.03 eV per atom and volumes by 1% on average. Its competing phases and elements may have used any of our builds. Put on one zero, their energies agreed within 0.13 meV per atom in nine of ten, but about one magnetic run in fifty ended in another state."}, "notes": ["A learned potential took the relaxation's first steps, and DFT finished it. No distortion of lower symmetry was looked for, except any that an order of spins or orbitals brings, so the crystal may be unstable against one.", "The hull is built from a list of measured and predicted phases of these elements, in the same method. Most of those were relaxed by a learned potential and then loosely by DFT, which in a few left the potential's cell as it was.", "The energies of the metals with a U, and of O₂, F₂ and Cl₂, each have a shift that is fitted to measured formation enthalpies.", "The states at the Fermi level are averaged over about 0.1 eV.", "A label such as Ni1 counts that element's sites, in the structure's order.", "The formation energy is relative to Ni's fitted energy, Fe's fitted energy, black P (measured enthalpies usually start from red P or else from white P, which lies higher) and O₂'s fitted energy.", "r²SCAN+U can choose the wrong magnetic order, or give one to a crystal that really has none."], "caution": "Some of these results are doubtful; see the notes after them.", "structure": {"cell": {"a": 4.713, "b": 5.69, "c": 9.635, "beta": 90.23}, "sites": [["Ni", "1a", 0, 0, 0], ["Ni", "1a", 0.3647, 0, 0.5021], ["Ni", "1b", 0.5002, 0.5, 0.9514], ["Fe", "1b", 0.8721, 0.5, 0.4532], ["P", "1a", 0.5431, 0, 0.8188], ["P", "1a", 0.8235, 0, 0.3171], ["P", "1b", 0.0476, 0.5, 0.1311], ["P", "1b", 0.32, 0.5, 0.6406], ["O", "1a", 0.1439, 0, 0.3383], ["O", "1a", 0.2224, 0, 0.8379], ["O", "1a", 0.5988, 0, 0.6632], ["O", "1a", 0.767, 0, 0.1613], ["O", "1b", 0.1021, 0.5, 0.2866], ["O", "1b", 0.2564, 0.5, 0.7949], ["O", "1b", 0.635, 0.5, 0.6147], ["O", "1b", 0.7267, 0.5, 0.1121], ["O", "2c", 0.165, 0.2921, 0.5647], ["O", "2c", 0.2012, 0.2897, 0.0592], ["O", "2c", 0.6735, 0.2102, 0.3903], ["O", "2c", 0.6983, 0.2095, 0.8915]], "relaxed_in": "r²SCAN+U (U = 2.4 eV on Ni and 2.5 eV on Fe)", "before_relaxation": {"source": "a calculated one from the Alexandria database", "space_group": "Pm", "cell": {"a": 4.831, "b": 5.787, "c": 9.898, "beta": 90.11}, "sites": [["Ni", "1a", 0, 0, 0], ["Ni", "1a", 0.3737, 0, 0.5009], ["Ni", "1b", 0.5003, 0.5, 0.9517], ["Fe", "1b", 0.8806, 0.5, 0.4527], ["P", "1a", 0.552, 0, 0.819], ["P", "1a", 0.8301, 0, 0.3189], ["P", "1b", 0.0537, 0.5, 0.1317], ["P", "1b", 0.322, 0.5, 0.6351], ["O", "1a", 0.1446, 0, 0.3377], ["O", "1a", 0.2381, 0, 0.8391], ["O", "1a", 0.6072, 0, 0.6664], ["O", "1a", 0.7688, 0, 0.1666], ["O", "1b", 0.105, 0.5, 0.2853], ["O", "1b", 0.2667, 0.5, 0.7872], ["O", "1b", 0.6327, 0.5, 0.6077], ["O", "1b", 0.7389, 0.5, 0.1118], ["O", "2c", 0.1694, 0.2934, 0.5625], ["O", "2c", 0.2027, 0.2915, 0.0616], ["O", "2c", 0.6858, 0.2098, 0.3908], ["O", "2c", 0.702, 0.2081, 0.89]]}}, "values": {"formation_energy_eV_per_atom": -1.876, "energy_above_hull_meV_per_atom": 117, "band_gap_eV": 0.0, "states_at_fermi_level_per_eV_per_atom": 0.12, "unenhanced_sommerfeld_coefficient_mJ_per_K2_per_mol_of_atoms": 0.29, "density_g_per_cm3": 3.93, "volume_Å3_per_atom": 10.77, "magnetic_order": "ferromagnetic", "kind_of_order_is_decided_in_this_method": true, "net_moment_μB_per_formula_unit": 8.0, "dimensions_of_bonding": 3, "is_polar": true, "nearest_neighbours_Å": {"P–O": 1.51, "Ni–O": 1.88, "Fe–O": 1.92}, "neighbours": {"Ni1 and Ni2": "6 O at 1.88 to 2.17 Å [NiO₆ octahedron, uneven bonds, angles 67 to 112°]", "Ni3": "6 O at 1.88 to 2.12 Å [NiO₆ octahedron, uneven bonds, angles 69 to 113°]", "Fe": "6 O at 1.92 to 2.11 Å [FeO₆ octahedron, angles 68 to 112°]", "P1, P2, P3 and P4": "4 O at 1.51 to 1.57 Å", "O1, O2, O3, O4, O6 and O8": "1 P at 1.52 Å and 1 Ni at 1.88 to 1.91 Å (P–O–Ni 131 to 135°)", "O5 and O7": "1 P at 1.51 to 1.52 Å and 1 Fe at 1.92 to 1.94 Å (P–O–Fe 135 to 136°)", "O9 and O11": "1 P at 1.56 to 1.57 Å, 1 Ni at 2.00 to 2.17 Å and 1 Fe at 1.99 to 2.11 Å", "O10 and O12": "1 P at 1.56 Å and 2 Ni at 1.98 to 2.13 Å"}, "shortest_distances_of_other_pairs_Å": {"Ni–Fe": 3.7, "Ni–Ni": 3.72}, "lowest_mixture_of_other_formulas": [{"formula": "Ni2P2O7", "space_group": "P2_1/c", "share_of_atoms": 0.688, "formation_energy_eV_per_atom": -2.1, "structure_is_from": "the Materials Project"}, {"formula": "FePO4", "space_group": "P-1", "share_of_atoms": 0.25, "formation_energy_eV_per_atom": -2.197, "structure_is_from": "the Materials Project"}, {"formula": "O2", "share_of_atoms": 0.062}], "energy_above_that_mixture_meV_per_atom": 117}, "notes_on_the_results": {"notes": ["Through their 6 O, Ni1 and Ni3 each share an edge with 1 P, and corners with 4 Ni (Ni–O–Ni 130°) and 4 P. Through its 6 O, Ni2 shares an edge with 1 P, and corners with 4 Fe and 4 P. Through its 6 O, Fe shares an edge with 1 P, and corners with 4 Ni and 4 P. Through its 4 O, each P shares edges with 0 to 1 Ni and 0 to 1 Fe, and corners with 2 to 4 Ni and 0 to 2 Fe.", "The FePO₄ in the mixture lies 17 meV per atom below a measured form, which is in space group P3_121 (COD 1518115).", "No other structure of this formula was found to lie lower.", "Occupations of the d shells' natural orbitals, out of 1 for each spin, with U = 2.5 eV on Fe and 2.4 eV on Ni: Ni1, majority 1.00 × 2, 0.99, 0.96, 0.78 and minority 1.00 × 3, 0.22, 0.16; Ni2, majority 1.00 × 2, 0.99, 0.98, 0.81 and minority 1.00 × 3, 0.21, 0.14; Ni3, majority 1.00 × 2, 0.99, 0.96, 0.77 and minority 1.00 × 3, 0.23, 0.16; Fe, majority 1.00, 0.99 × 2, 0.98 × 2 and minority 0.24, 0.21, 0.10 × 2, 0.09.", "The electrons with a U may settle in several states, and this is the lowest that a search found in this cell.", "Its Fermi level lies about 0.7 eV below a gap of about 1.7 eV, with 3 holes between them for every 24 atoms.", "The crystal comes out as a metal with its U, which suits insulators: a U favours moments, and an order of charges or orbitals that would open a gap can be missed."]}, "run_times": {"relaxation_and_ground_state": ["The learned potential PET-OMat, first guess at the structure, which DFT may not use (24 atoms): 15 s on 4 vCPUs (AMD EPYC).", "r²SCAN+U single point, 5 runs (24 atoms, spin-polarised): from 17 s (24 k-points, light settings) to 55 s (36 k-points) on 4 vCPUs (AMD EPYC), summing to 3.0 min.", "r²SCAN+U single point, 47 runs: from 19 s (24 atoms, 108 k-points, light settings) to 2.2 min (48 atoms, 196 k-points, spin-polarised) on 16 vCPUs (AMD EPYC), summing to 32 min.", "r²SCAN+U search for the lowest filling of the orbitals, 2 runs (24 atoms, 12 k-points, spin-polarised, light settings): 30 s to 2.8 min each on 4 vCPUs (AMD EPYC).", "r²SCAN+U relaxation, 7 runs (spin-polarised): from 51 s (24 atoms, 144 k-points, 7 steps) to 96 s (48 atoms, 36 k-points, 7 steps) on 16 vCPUs (AMD EPYC), summing to 9.0 min.", "r²SCAN+U single point with band energies, 2 runs (24 atoms, 392 k-points, spin-polarised): 62 s (bands at 20 k-points) and 1.8 min (bands at 258 k-points) on 16 vCPUs (AMD EPYC).", "Together these used 12 vCPU-hours."]}}